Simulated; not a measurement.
{"formula": "CuAlTeSe", "space_group": "Cc", "property": "second-order optical susceptibility", "method": {"name": "r²SCAN perturbation theory to third order, for the electrons at low frequency with the ions held", "program": "The DFT code, with our own scripts for the figures over directions", "known_error": "In our tests on 17 crystals with gaps over 1.5 eV in r²SCAN, a main entry was typically 15% from the one measured with infrared light and at worst 3 times it, in NaNO₂, and small entries were far rougher."}, "notes": ["The response has local fields but no excitons, and keeps r²SCAN's own gap, which is about 1.5 eV on its k-mesh, though a mesh can miss the band edges.", "d is half of χ⁽²⁾, in Voigt's notation with x along a, y along b and z normal to both. Symmetry, and Kleinman's at low frequency, gives the entries that aren't listed, and all change sign in the inverted crystal.", "A powder's d is Kurtz and Perry's root mean square over orientations, which ignores phase matching. The largest d is a size, without its sign.", "Copper's filled 3d levels lie too high in r²SCAN, which often makes the gap far too narrow, so the electrons' response may be several times too large.", "The values leave out spin–orbit coupling.", "The remaining notes are on the crystal's structure and ground state.", "r²SCAN puts Cu's and Ag's filled d levels too high, so such a compound's gap is typically 0.6 to 1.1 eV too narrow, and can close."], "structure": {"cell": {"a": 8.228, "b": 8.225, "c": 7.037, "beta": 124.99}, "sites": [["Cu", "4a", 0, 0.1375, 0], ["Al", "4a", 0.0245, 0.3869, 0.499], ["Te", "4a", 0.1355, 0.1218, 0.7498], ["Se", "4a", 0.1385, 0.3758, 0.2491]], "relaxed_in": "r²SCAN", "starting_structure": "a calculated one from the Open Quantum Materials Database"}, "values": {"powder_d_pm_per_V": 16.9, "largest_d_with_pump_and_harmonic_polarised_alike_pm_per_V": 30.3, "light_polarised_for_that_d": "at θ = 50° from z and φ = 0° from x", "d_pm_per_V": {"d32": 17.0, "d31": -15.7, "d13": -11.3, "d12": -5.89, "d11": -4.83, "d33": 1.83}, "refractive_indices_for_light_polarised": {"at θ = 51° from z and φ = 0° from x": 2.796, "along b": 2.807, "at θ = 39° from z and φ = 180° from x": 2.815}, "miller_ratio_pm_per_V": 0.052}, "ground_state": {"method": "r²SCAN", "program": "dft", "energy_above_hull_meV_per_atom": 16, "magnetic_order": "none"}, "notes_on_the_results": {"notes": ["Miller's ratio is the powder's d over the cube of the mean linear susceptibility. The run bounds its own numerical error at 0.05 pm/V in an entry of d."]}, "run_times": {"this_property": ["r²SCAN DFPT Raman tensors and χ⁽²⁾ with their ground state (8 atoms, 4×4×4 k-mesh, 448-point k-mesh for the density and further k-points of its own for the field's response): 7.2 min on 16 vCPUs (AMD EPYC)."]}}